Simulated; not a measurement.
{"formula": "Co4Zn3", "space_group": "I4/mmm", "property": "relaxed structure and formation energy", "method": {"name": "r²SCAN", "program": "dft", "known_error": "On magnetic metals in our tests, it missed measured formation enthalpies by 0.08 eV per atom and volumes by 2% on average. Its competing phases and elements may have used any of our builds. Put on one zero, their energies agreed within 0.13 meV per atom in nine of ten, but about one magnetic run in fifty ended in another state."}, "notes": ["A learned potential took the relaxation's first steps, and DFT finished it. No distortion of lower symmetry was looked for, except any that an order of spins or orbitals brings, so the crystal may be unstable against one.", "The hull is built from a list of measured and predicted phases of these elements, in the same method. Most of those were relaxed by a learned potential and then loosely by DFT, which in a few left the potential's cell as it was.", "In our tests the cohesive energies of 22 transition metals missed by 0.4 eV per atom on average, and a compound carries its elements' errors in proportion.", "The states at the Fermi level are averaged over about 0.1 eV.", "A label such as Co1 counts that element's sites, in the structure's order.", "The formation energy is relative to ferromagnetic fcc Co (lower in r²SCAN than its usual form) and hcp Zn.", "Our list of phases has no other structure of this formula, so none was compared.", "r²SCAN puts the magnetic metals Cr, Fe and Co too low in energy beside many of their compounds, so one that has been made can seem unstable, most of all where that element is among its competing phases. In our tests, the formation energies of CoSb, Co₂P, Zr₂Co, HfCo₂, FeGe, FeSi and Cr₃Si lay about 0.1 to 0.2 eV per atom above measured ones, but those of Pt's alloys with Cr or Fe (CrPt₃, FePt, FePt₃ and Fe₃Pt) lay about as far below.", "r²SCAN can give a metal moments that are too large, or that the real one lacks, and can choose the wrong order."], "structure": {"cell": {"a": 2.627, "c": 24.105}, "sites": [["Co", "4e", 0, 0, 0.1358], ["Co", "4e", 0, 0, 0.4268], ["Zn", "2a", 0, 0, 0], ["Zn", "4e", 0, 0, 0.2912]], "relaxed_in": "r²SCAN", "before_relaxation": {"source": "a calculated one from the Alexandria database", "space_group": "I4/mmm", "cell": {"a": 2.653, "c": 24.126}, "sites": [["Co", "4e", 0, 0, 0.1347], ["Co", "4e", 0, 0, 0.4271], ["Zn", "2a", 0, 0, 0], ["Zn", "4e", 0, 0, 0.2926]]}}, "values": {"formation_energy_eV_per_atom": 0.008, "energy_above_hull_meV_per_atom": 58, "cohesive_energy_eV_per_atom": 3.32, "band_gap_eV": 0.0, "states_at_fermi_level_per_eV_per_atom": 0.5, "unenhanced_sommerfeld_coefficient_mJ_per_K2_per_mol_of_atoms": 1.17, "density_g_per_cm3": 8.62, "volume_Å3_per_atom": 11.88, "magnetic_order": "ferromagnetic", "kind_of_order_is_decided_in_this_method": true, "net_moment_μB_per_formula_unit": 6.62, "dimensions_of_bonding": 3, "is_polar": false, "nearest_neighbours_Å": {"Co–Co": 2.39, "Co–Zn": 2.56}, "neighbours": {"Co1": "8 Co (4 at 2.39 and 4 at 2.63 Å) and 4 Zn at 2.56 Å [cuboctahedron]", "Co2": "8 Co (4 at 2.39 and 4 at 2.63 Å) and 4 Zn at 2.56 Å [cuboctahedron]", "Zn1": "8 Co at 2.56 Å and 4 Zn at 2.63 Å [cuboctahedron]", "Zn2": "4 Co at 2.56 Å and 8 Zn (4 at 2.63 and 4 at 2.72 Å) [cuboctahedron]"}, "lowest_mixture_of_other_formulas": [{"formula": "Co2Zn3", "space_group": "P4_132", "share_of_atoms": 0.714, "formation_energy_eV_per_atom": -0.069, "structure_is_from": "our own calculations"}, {"formula": "Co", "share_of_atoms": 0.286}], "energy_above_that_mixture_meV_per_atom": 58}, "notes_on_the_results": {"notes": ["The relaxed crystal is itself among the listed phases, one from Alexandria."]}, "run_times": {"relaxation_and_ground_state": ["The learned potential PET-OMat, first guess at the structure, which DFT may not use (7 atoms): 7 s on 4 vCPUs (AMD EPYC).", "r²SCAN single point, 14 runs: from 8 s (7 atoms, 121 k-points, spin-polarised) to 28 s (7 atoms, 1,600 k-points, spin-polarised) on 4 vCPUs (AMD EPYC), summing to 4.0 min.", "r²SCAN single point, 10 runs (spin-polarised): from 9 s (14 atoms, 256 k-points, light settings) to 23 s (28 atoms, 144 k-points, light settings) on 16 vCPUs, summing to 2.2 min.", "r²SCAN relaxation, 6 runs (spin-polarised): from 10 s (7 atoms, 484 k-points, 5 steps) to 76 s (28 atoms, 120 k-points, 7 steps) on 16 vCPUs (AMD EPYC), summing to 2.8 min.", "r²SCAN single point with band energies (7 atoms, 1,600 k-points, bands at 245 k-points, spin-polarised): 16 s on 16 vCPUs (AMD EPYC).", "Together these used 1.7 vCPU-hours."]}}